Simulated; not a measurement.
{"formula": "KLiSnF4", "space_group": "P2_1/m", "property": "band gap", "method": {"name": "HSE06, without phonons or spin–orbit coupling, but for the values that name the coupling", "program": "dft", "known_error": "In our tests on 31 oxides and halides of Zn, Cd, Ga, In, Ge, Sn or Sb, HSE06's gap was nearly always narrower than the measured one, by 0.55 eV on average."}, "notes": ["HSE06's band edges were sought on its k-mesh, at points where the ground state's bands lie at or near their edges, and where its own levels pointed to a narrower gap. So a place that symmetry doesn't fix is usually taken from those bands, and is only rough.", "The change that spin–orbit coupling makes to the gap is from HSE06 made self-consistent with it.", "Coordinates of k are in the reciprocal axes of the conventional cell."], "values": {"band_gap_eV": 3.93, "gap_type": "indirect", "valence_top_at": "Γ", "conduction_bottom_at": "near k = (0.5, 0.22, −0.5)", "least_direct_gap_eV": 4.22, "least_direct_gap_at": "near k = (0.48, 0.14, −0.51)", "band_gap_with_spin_orbit_eV": 3.92, "least_direct_gap_with_spin_orbit_eV": 4.21}, "structure": {"cell": {"a": 6.347, "b": 5.716, "c": 7.088, "beta": 111.3}, "sites": [["K", "2e", 0.2348, 0.25, 0.0437], ["Li", "2e", 0.5028, 0.25, 0.7266], ["Sn", "2e", 0.7841, 0.25, 0.4556], ["F", "2e", 0.4554, 0.25, 0.4505], ["F", "2e", 0.8067, 0.25, 0.8118], ["F", "4f", 0.3579, 0.5052, 0.778]], "relaxed_in": "r²SCAN", "starting_structure": "a calculated one from the Alexandria database"}, "ground_state": {"method": "r²SCAN", "program": "dft", "energy_above_hull_meV_per_atom": 75, "band_gap_eV": 3.31, "band_gap_with_spin_orbit_eV": 3.3, "magnetic_order": "none"}, "run_times": {"this_property": ["HSE06 single point with band energies, 2 runs (14 atoms): 15 s (3×3×3 k-mesh, bands at 2 k-points) and 16 s (24 k-points, bands at 7 k-points) on 16 vCPUs (Intel Xeon).", "HSE06+SOC single point with band energies (14 atoms, 3×3×3 k-mesh, bands at 2 k-points): 2.1 min on 16 vCPUs (Intel Xeon).", "Together these used 42 vCPU-minutes."]}}